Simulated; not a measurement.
{"formula": "Sc12TiAl3", "space_group": "P4/mmm", "property": "magnetic ground state among collinear orders", "method": {"name": "r²SCAN", "program": "dft", "known_error": "On metals with no moment on V to Ni or in an f shell in our tests, it told rightly whether a magnet has a net moment or is an antiferromagnet in 4 of 7, gave moments to 7 of 18 that have no magnetic order, and made weak magnets' moments several times too large. Its competing phases and elements may have used any of our builds. Put on one zero, their energies agreed within 0.13 meV per atom in nine of ten, but about one magnetic run in fifty ended in another state."}, "notes": ["The moments are spins alone, and a site's is that within a sphere whose radius is about 0.4 of its atom's shortest bond.", "A label such as Sc2 counts that element's sites, in the structure's order.", "The polarisation is averaged over about 0.1 eV.", "r²SCAN can give a metal moments that are too large, or that the real one lacks, and can choose the wrong order."], "caution": "Some of these results are doubtful; see the notes after them.", "values": {"magnetic_order": "ferrimagnetic", "kind_of_order_is_decided_in_this_method": true, "net_moment_μB_per_formula_unit": 2.98, "magnetisation_T": 0.098, "site_moments_μB": {"Sc2": 0.36, "Sc3": 0.42, "Sc4": 0.11, "Sc5": 0.42, "Ti": -1.18, "Al1": -0.06, "Al2": -0.05}, "spin_polarisation_at_fermi_level_percent": 71, "list_of_orders": [{"order": "the ground state's order (spins opposed in none of the Sc2–Sc5 pairs at 3.14 Å, none of the Sc2–Sc3 pairs at 4.40 Å, none of the Ti–Ti pairs at 4.45 Å and all of the Sc3–Ti pairs at 5.55 Å)", "energy_meV_per_magnetic_atom": -32}, {"order": "spins opposed in all of the Sc2–Sc3 pairs at 4.40 Å, none of the Ti–Ti pairs at 4.45 Å and none of the Sc3–Ti pairs at 5.55 Å (0.5 μB on only 3/7 of the Sc)", "energy_meV_per_magnetic_atom": -32}, {"order": "spins opposed in none of the Sc2–Sc5 pairs at 3.14 Å, none of the Sc2–Sc3 pairs at 4.40 Å, all of the Ti–Ti pairs at 4.45 Å and half of the Sc3–Ti pairs at 5.55 Å", "energy_meV_per_magnetic_atom": -25}, {"order": "parallel spins", "energy_meV_per_magnetic_atom": 0}]}, "structure": {"cell": {"a": 4.437, "c": 18.009}, "sites": [["Sc", "1a", 0, 0, 0], ["Sc", "1b", 0, 0, 0.5], ["Sc", "2g", 0, 0, 0.2547], ["Sc", "4i", 0, 0.5, 0.1287], ["Sc", "4i", 0, 0.5, 0.3763], ["Ti", "1c", 0.5, 0.5, 0], ["Al", "1d", 0.5, 0.5, 0.5], ["Al", "2h", 0.5, 0.5, 0.253]], "relaxed_in": "r²SCAN", "starting_structure": "a calculated one from the Alexandria database"}, "ground_state": {"method": "r²SCAN", "program": "dft", "energy_above_hull_meV_per_atom": 62}, "notes_on_the_results": {"notes": ["By their coarse meshes of k-points, the list's energies can be several meV off.", "The largest moments, on Ti, are outweighed by an opposed spin that is spread over the other atoms and between them.", "This is the lowest state found from 33 collinear starts. The list's distances and energies, per Ti, are from rougher runs with fewer k-points, on the structure relaxed from parallel spins. With the two compared states relaxed and with the full k-points, this state lies 40 meV per Ti below parallel spins. The list leaves out further states, from −14.9 up."]}}